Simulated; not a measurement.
{"formula": "SrNi6Si4", "space_group": "P-6m2", "property": "plasma frequency and Fermi velocity", "method": {"name": "r²SCAN", "program": "The DFT code and BoltzTraP2 26.3.1", "known_error": "In our tests on 28 metals, its plasma frequencies missed the measured ones by 13% in the median and were mostly too high, most of all in the magnets Fe and FeSn, at 1.7 and 2.6 times the measured."}, "notes": ["BoltzTraP2 interpolated the bands from 792 irreducible k-points. The sums over the Fermi surface are at 300 K, without spin–orbit coupling. The plasma frequency is Drude's, unscreened. All electrons are taken to have one mean free path λ, which isn't calculated. Correlations that make electrons heavier are left out."], "structure": {"cell": {"a": 6.618, "c": 3.742}, "sites": [["Sr", "1a", 0, 0, 0], ["Ni", "3j", 0.5347, 0.4653, 0], ["Ni", "3k", 0.2076, 0.7924, 0.5], ["Si", "1c", "1/3", "2/3", 0], ["Si", "3k", 0.7984, 0.2016, 0.5]], "relaxed_in": "r²SCAN", "starting_structure": "a calculated one from the Alexandria database"}, "values": {"plasma_frequency_eV": 3.34, "rms_fermi_velocity_1e5_m_per_s": 3.43, "resistivity_times_mean_free_path_1e-16_ohm_m2": 16.3, "lowest_plasma_frequency_eV": 2.65, "highest_plasma_frequency_eV": 4.41, "resistivity_times_mean_free_path_along_best_axis_1e-16_ohm_m2": 9.88, "resistivity_times_mean_free_path_along_worst_axis_1e-16_ohm_m2": 24.1}, "ground_state": {"method": "r²SCAN", "program": "dft", "energy_above_hull_meV_per_atom": 61, "magnetic_order": "none"}, "notes_on_the_results": {"notes": ["The plasma frequency is 2.65 eV in the ab plane and 4.41 along c, with a root mean square of 3.34. On their own k-mesh, these sums have 0.47 states per eV and atom at the Fermi level.", "The resistivity times λ is 24.1 × 10⁻¹⁶ Ω m² in the ab plane and 9.88 along c, with a harmonic mean of 16.3."]}, "run_times": {"this_property": ["r²SCAN single point with band energies (11 atoms, 396 k-points, bands at 56 k-points): 17 s on 4 vCPUs (AMD EPYC).", "r²SCAN single point with band energies, 6 runs (11 atoms, 396 k-points): from 17 s (bands at 140 k-points) to 28 s (bands at 792 k-points) on 16 vCPUs (AMD EPYC), summing to 2.3 min.", "BoltzTraP2, band interpolation and Boltzmann transport, 4 runs (11 atoms, 7 bands): from 3 s (56 irreducible k-points) to 11 s (792 irreducible k-points) on 4 vCPUs (AMD EPYC), summing to 24 s.", "Together these used 40 vCPU-minutes."]}}